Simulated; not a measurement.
{"material": "amorphous Fe₄₈Co₂₂Ni₁₉P₁₁", "nominal_atomic_percent": {"Co": 22.0, "Fe": 48.0, "Ni": 19.0, "P": 11.0}, "how_its_cells_were_made": "The learned potential PET-OMat-S 1.0 cooled 4 melts of about 100 atoms (starting temperature 1600 to 1900 K) at 18 to 56 K/ps, with its pressure corrected to DFT's, to 45% of their starting temperature, and then to 300 K in a few ps. VASP, in r²SCAN at one k-point, with collinear spin from a ferromagnetic start, then relaxed each glass's atoms and volume at 0 K. So fast a quench leaves more disorder than a real glass has, and the composition may really crystallise or unmix.", "cell": "Number 2 of 4. One cell's values scatter about the glass's.", "atoms_in_the_cell": {"Co": 23, "Fe": 49, "Ni": 19, "P": 11}, "structure": {"method": "A learned potential's quench, relaxed in r²SCAN by VASP.", "cubic_cell_side_angstrom": 10.546, "positions_angstrom": {"Co": [[4.44, 0.59, 3.15], [9.83, 4.82, 0.89], [3.31, 4.66, 8.28], [2.58, 8.11, 4.1], [1.57, 5.33, 1.23], [0.13, 9.75, 9.32], [4.22, 6.23, 1.27], [9.87, 7.81, 8.12], [7.5, 10.09, 5.78], [6.69, 7.89, 4.46], [2.26, 10.45, 4.6], [0.16, 5.01, 5.4], [7.33, 3.23, 3.85], [0.78, 2.01, 8.9], [6.54, 7.29, 0.62], [6.22, 8.93, 9.42], [9.69, 1.07, 7.44], [9.45, 5.46, 9.06], [9.83, 2.66, 5.04], [4.0, 0.28, 6.92], [3.81, 6.84, 7.5], [4.79, 2.16, 1.29], [8.11, 7.6, 6.27]], "Fe": [[10.21, 0.16, 5.21], [4.54, 8.64, 2.75], [9.81, 3.57, 7.39], [2.5, 1.78, 2.52], [2.91, 8.82, 6.34], [0.58, 3.72, 3.01], [6.12, 6.05, 6.72], [5.79, 4.33, 1.63], [2.44, 4.04, 4.38], [1.32, 0.6, 0.43], [3.68, 5.91, 3.5], [4.33, 8.33, 0.35], [5.91, 8.4, 7.05], [1.67, 3.64, 6.68], [9.22, 6.77, 4.25], [9.5, 0.91, 10.36], [3.26, 2.39, 8.0], [8.34, 9.6, 7.98], [4.97, 1.07, 9.46], [2.9, 2.43, 10.42], [1.16, 4.32, 9.44], [0.42, 7.82, 5.75], [4.13, 4.61, 5.96], [0.35, 7.13, 10.23], [2.33, 6.2, 5.77], [2.4, 0.22, 8.81], [8.05, 8.28, 2.27], [8.89, 2.78, 1.94], [3.54, 1.95, 5.32], [2.23, 9.83, 2.36], [1.73, 8.12, 8.26], [5.3, 6.24, 9.3], [10.15, 6.96, 2.01], [2.13, 7.51, 1.8], [4.05, 9.02, 8.64], [7.92, 2.04, 6.24], [7.35, 4.28, 8.02], [5.95, 1.32, 4.98], [5.97, 10.13, 1.09], [2.72, 6.59, 9.79], [0.09, 0.84, 2.66], [4.88, 9.61, 5.04], [7.57, 7.01, 8.68], [0.65, 2.81, 0.85], [8.58, 8.83, 10.36], [6.21, 0.2, 7.53], [5.45, 3.48, 9.48], [9.24, 3.22, 9.8], [4.79, 3.2, 3.63]], "Ni": [[5.48, 2.46, 7.27], [2.1, 8.94, 10.48], [10.5, 9.32, 1.19], [7.84, 5.66, 2.3], [7.39, 4.75, 10.42], [7.08, 2.19, 0.44], [8.4, 1.03, 3.91], [1.17, 6.24, 3.63], [8.19, 4.77, 5.64], [6.66, 10.02, 3.38], [8.31, 0.15, 1.64], [7.59, 1.97, 8.6], [3.65, 0.11, 0.69], [4.58, 7.2, 5.23], [6.07, 5.39, 4.26], [3.19, 3.94, 2.0], [0.27, 8.83, 3.53], [1.55, 1.1, 6.66], [1.01, 5.9, 7.72]], "P": [[9.15, 4.52, 3.61], [1.3, 1.98, 4.57], [3.74, 4.59, 10.5], [5.9, 6.77, 2.64], [6.61, 1.61, 2.56], [0.51, 9.74, 7.13], [9.4, 5.99, 6.95], [7.33, 0.23, 9.87], [8.6, 6.58, 0.3], [6.24, 3.75, 5.73], [8.73, 9.1, 4.31]]}}, "density": {"method": "The volume that VASP's r²SCAN gave after the learned potential's quench.", "known_error": "Against 31 measured amorphous metals it was 3% high on average, and its root-mean-square error in a change was 9%.", "g_per_cm3": 7.86}}